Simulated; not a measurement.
{"formula": "VSb2", "space_group": "I4/mcm", "property": "Bader charges", "method": {"name": "r²SCAN, with Bader's analysis of the density", "program": "our DFT code", "known_error": "In our tests on over 100 crystals, our DFT code's and VASP's mean charges of an element differed by 0.01 e in the median, and by about 0.3 e at most, in perchlorates, where our DFT code's match a calculation with all the electrons."}, "notes": ["A Bader charge is not an oxidation state: in a salt it's usually smaller, and in an alloy it also counts how the atoms share the space.", "Our own script averages the atoms' charges, and gives any maximum of the density on a bond between two like atoms of a non-metal or metalloid to those atoms.", "Electrons between the atoms, as in an electride, count as an atom's unless the density has a maximum there.", "The values leave out spin–orbit coupling.", "The remaining notes are on the crystal's structure and ground state.", "A real form can lie above another if it is made at high pressure or temperature. DFT can also misrank two forms, as r²SCAN puts rutile above anatase, and hcp Co above bcc.", "r²SCAN can give a metal moments that are too large, or that the real one lacks, and can choose the wrong order.", "r²SCAN's large moments on V made several metals' volumes over 5% too large in our tests."], "caution": "The crystal's structure or ground state is in some doubt; see the notes after the results.", "structure": {"cell": {"a": 6.542, "c": 5.999}, "sites": [["V", "4a", 0, 0, 0.25], ["Sb", "8h", 0.1546, 0.6546, 0]], "relaxed_in": "r²SCAN", "starting_structure": "a measured one from the Crystallography Open Database"}, "values": {"mean_charges_e": {"V": 0.87, "Sb": -0.44}, "mean_basin_volumes_Å3": {"V": 12.4, "Sb": 25.9}}, "ground_state": {"method": "r²SCAN", "program": "our DFT code", "energy_above_hull_meV_per_atom": 105, "magnetic_order": "antiferromagnetic"}, "notes_on_the_results": {"notes": ["The remaining notes are on the crystal's structure and ground state.", "Its volume ends 6% larger and its cell's c ends 6% longer than in the measured structure from which it began, which is beyond the usual error.", "Another structure of this formula, one built by analogy with a form of CrSb₂, in space group Pnnm, lies 50 meV per atom below the crystal."]}, "run_times": {"this_property": ["Our DFT code, r²SCAN single point with Bader charges (12 atoms, 360 k-points, spin-polarised): 30 s on 16 vCPUs (AMD EPYC)."]}}